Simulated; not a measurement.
{"subject": "Diffusion of one Hf adatom at an A step (with a square microfacet) of Ru(0001)", "series": ["Adatoms at an A step (with a square microfacet) of Ru(0001), in which the adatom changes", "Hf adatoms at an A step (with a square microfacet) of metals' close-packed faces, in which the substrate's metal changes"], "substrate": "The cell has Ru₁₀₈ and one adatom, in 8.07 × 19.12 Å at 90°, and is 24.5 Å high. It was cut from the hcp crystal (a = 2.691 Å in PBEsol, and r²SCAN+rVV10's c/a of 1.577), with close-packed rows along x, and its lowest 54 atoms are held. The slab is the vicinal (1 0 -1 8) face, whose straight steps have no kinks and lie only four or five rows apart. The clean slab was relaxed in each semilocal method, also from one random shake, which found nothing lower by over 0.02 eV. No other reconstruction was tried, whatever the real face does.", "method": {"PBEsol": "Plane-wave PAW in the DFT code, with a cutoff of 420 eV (the middle of a smooth one), 4 × 2 k-points shifted off Γ, Gaussian smearing of 0.15 eV extrapolated to zero, and a dipole correction. Sites and saddles were run without spin, unless a test of each found a lower magnetic state. Each site and saddle is converged to 0.03 eV/Å on DFT's own forces, and each saddle's DFT curvature along its path is negative or nearly zero, unless a doubt says otherwise. Forces had an SCF tolerance of 1e-6 eV an atom, which is looser than the default. Each energy had the default, and the program's search for lower electronic states. In a magnetic slab that search keeps the order of the slab's moments.", "r²SCAN+rVV10": "Converged in the same way at its own lattice constant (+0.2%), with a cutoff of 450 eV. Its points began at PBEsol's, and it had no search of its own for other sites or paths.", "RPBE": "Converged in the same way at its own lattice constant (+1.6%), with a cutoff of 420 eV. Its points began at PBEsol's, and it had no search of its own for other sites or paths.", "search": "The learned potential PET-MAD-S v1.6.0 and then PET-OMAD-S v1.0.0, corrected to this case's 38 PBEsol points, proposed the structures. From 17 unlike places it found 6 sites and traced 4 paths between sites, and 2 exchanges with one surface atom, of which DFT followed the lowest if it came within about 0.6 eV of the hops. Every energy here is DFT's, but which sites a saddle joins, and the stability of each point in other directions, rest on that corrected potential.", "left_out": "The energies have no zero-point or thermal part, and no spin–orbit coupling. The cell is neutral, and the surface has no defects but those named."}, "known_errors": ["Against 5 measured barriers along steps, r²SCAN+rVV10's median error is 35% (0.27 eV), and against 10 measured Ehrlich–Schwoebel barriers it is 0.15 eV (120% of their mean size), with 0.68 eV the worst. PBEsol's are 39% and 136%, and RPBE's 30% and 98%. Always guessing the median measured value would err by 18% and 0.05 eV (44%), so both miss our marks. It was noticed afterwards that one measured descent probably counts from a trap at the step's brink. Counted so, r²SCAN+rVV10's median error falls to 0.10 eV (85%), which still misses. Real steps have kinks, at which descent can be easier. On flat faces, mostly of metals, r²SCAN+rVV10's barriers have a median error of 26% against 87 measurements, which misses our mark of 20%.", "Against 26 measured adsorption energies of metal atoms, nearly all on metals, r²SCAN+rVV10's median error is 26% (0.53 eV; always guessing the measured median gives 15%), and it binds too strongly in 21. That misses our mark of 10%.", "A harder search from other starts, begun on another potential, was made for 7 random cases of this sort (1 slower one had not ended, and may do worse). It changed none of 27 barriers by over 0.03 eV, and 1 more had a value in only one of the searches. Rearranged structures are only met by chance, and it met one over 0.1 eV below the usual search's lowest in none of those cases.", "In 4 random cases at steps, one more layer with a finer k-mesh and more vacuum changed barriers by a mean of 0.02 eV (4% of their mean size) and at most 0.05 eV, and adsorption energies by a mean of 0.01 eV (1% or less of their mean size) and at most 0.01 eV. It changed one case's Ehrlich–Schwoebel barriers by more, from +0.09 to -0.06 eV by a hop, and from -0.07 to -0.16 by exchange. Wider terraces weren't tried. "], "meanings": "An adsorption energy is from the clean slab and the free atom, and is negative where the atom binds. The terrace's hop runs along the step, between the first and second rows behind the edge's own. A barrier for descending counts from the lowest site at the brink, or from the terrace's if the brink has none. An Ehrlich–Schwoebel barrier is the descent's saddle less that of the terrace's hop. In an exchange the adatom takes the place of an atom of the edge, and pushes it out to the step's foot. Exchange on the terrace and along the foot isn't covered, though on some (100) faces it is the terrace's easier move.", "doubts": ["Some of these results are doubtful; see the notes after them."], "energies_eV": {"barrier for hopping on the terrace": {"PBEsol": 0.322, "r²SCAN+rVV10": 0.335, "RPBE": 0.307}, "barrier for hopping along the step's foot": {"PBEsol": 0.633, "r²SCAN+rVV10": 0.641, "RPBE": 0.595}, "barrier for descending by a hop": {"PBEsol": 0.833, "r²SCAN+rVV10": 0.818, "RPBE": 0.752}, "barrier for descending by exchange": {"PBEsol": 0.462, "r²SCAN+rVV10": 0.368, "RPBE": 0.385}, "adsorption energy at the step's foot": {"PBEsol": -8.824, "r²SCAN+rVV10": -8.493, "RPBE": -7.412}}, "agreement_between_methods": ["The barrier for hopping along the step's foot spans 0.046 eV among these 3 methods, or 7% of their mean size.", "The adsorption energy at the step's foot spans 1.412 eV among these 3 methods, or 17% of their mean size.", "Of descent by a hop and descent by exchange, descent by exchange is lower in PBEsol, r²SCAN+rVV10 and RPBE.", "They agree on the sign of each energy that more than one of them gives."], "rates_per_second": {"about": "At 25, 100, 250 and 400 °C, for crossing one copy of that saddle from the site that its barrier counts from, by transition-state theory with no tunnelling or recrossing. Every method takes PBEsol's prefactors, which treat the adatom alone, on a held slab, as a quantum harmonic oscillator. The prefactors haven't been checked against measurements, and an error of 0.1 eV in a barrier changes a rate 49-fold at 25 °C and 5.6-fold at 400 °C.", "hopping on the terrace": {"prefactor": "1.7e12, 1.7e12, 1.7e12, 1.7e12 (from vibrations of 2.0, 2.1 and 5.1 THz at the site, and 2.5 and 5.0 THz across the saddle)", "PBEsol": "6.3e6, 7.8e7, 1.4e9, 6.8e9", "r²SCAN+rVV10": "3.8e6, 5.2e7, 1.0e9, 5.4e9", "RPBE": "1.1e7, 1.2e8, 1.9e9, 8.8e9", "fastest_over_slowest": "3, 2.4, 1.9, 1.6"}, "hopping along the step's foot": {"prefactor": "2.2e12, 2.2e12, 2.2e12, 2.2e12 (from vibrations of 1.9, 2.3 and 4.4 THz at the site, and 1.9 and 4.7 THz across the saddle)", "PBEsol": "4.4e1, 6.2e3, 1.8e6, 4.0e7", "r²SCAN+rVV10": "3.2e1, 4.9e3, 1.5e6, 3.5e7", "RPBE": "1.9e2, 2.0e4, 4.1e6, 7.7e7", "fastest_over_slowest": "6, 4.2, 2.8, 2.2"}, "descending by a hop": {"prefactor": "1.8e12, 1.8e12, 1.8e12, 1.8e12 (from vibrations of 1.8, 2.2 and 5.0 THz at the site, and 2.3 and 4.8 THz across the saddle)", "PBEsol": "1.5e-2, 1.0e1, 1.7e4, 1.0e6", "r²SCAN+rVV10": "2.7e-2, 1.6e1, 2.3e4, 1.3e6", "RPBE": "3.5e-1, 1.2e2, 1.0e5, 4.2e6", "fastest_over_slowest": "23, 12, 6, 4"}, "descending by exchange": {"prefactor": "1.7e12, 1.7e12, 1.7e12, 1.7e12 (assumed to be that for hopping on the terrace, so these rates may be tenfold off or more)", "PBEsol": "2.7e4, 1.0e6, 6.2e7, 6.1e8", "r²SCAN+rVV10": "1.1e6, 1.9e7, 5.0e8, 3.1e9", "RPBE": "5.4e5, 1.1e7, 3.4e8, 2.3e9", "fastest_over_slowest": "39, 19, 8, 5.1"}}, "sites_and_saddles_in_PBEsol": {"terrace site": {"nearest_neighbours_A": "1 Ru at 2.47, 2 Ru at 2.49", "distance_beyond_the_edge's_row_A": -3.01, "height_over_the_edge's_row_A": 1.94, "most_displaced_atom_of_the_slab": "Ru, by 0.10 Å", "adatom's_Bader_charge_e": 1.06, "adatom's_Hirshfeld_moment_muB": 0.0, "change_in_the_work_function_eV": -0.6, "atoms_around_the_adatom_A": "Hf 0.00 0.00 0.00; Ru 0.00 -1.17 -2.17; Ru 1.41 1.24 -1.63; Ru -1.42 1.24 -1.63; Ru 0.00 3.40 -1.22; Ru 2.70 -1.09 -2.18; Ru -2.70 -1.09 -2.18; Ru 0.00 0.89 -3.88"}, "saddle on the terrace": {"energy_over_the_terrace_site_eV": 0.322, "nearest_neighbours_A": "2 Ru at 2.41, 1 Ru at 2.77", "distance_beyond_the_edge's_row_A": -3.5, "height_over_the_edge's_row_A": 1.95, "most_displaced_atom_of_the_slab": "Ru, by 0.11 Å", "adatom's_Bader_charge_e": 1.06, "adatom's_Hirshfeld_moment_muB": 0.0, "change_in_the_work_function_eV": -0.58, "adatom's_rough_share_of_the_motion_along_the_path": 0.95, "atoms_around_the_adatom_A": "Hf 0.00 0.00 0.00; Ru 0.47 1.78 -1.55; Ru -0.98 -0.69 -2.09; Ru 1.78 -0.63 -2.03; Ru -2.26 1.69 -1.55; Ru 0.42 -2.87 -2.60; Ru 3.14 1.70 -1.58; Ru -0.92 1.38 -3.78; Ru -0.92 3.90 -1.13"}, "site at the brink": {"energy_over_the_terrace_site_eV": 0.411, "nearest_neighbours_A": "1 Ru at 2.44, 2 Ru at 2.49", "distance_beyond_the_edge's_row_A": -0.72, "height_over_the_edge's_row_A": 1.91, "most_displaced_atom_of_the_slab": "Ru, by 0.13 Å", "adatom's_Bader_charge_e": 1.0, "adatom's_Hirshfeld_moment_muB": 0.0, "change_in_the_work_function_eV": -0.57, "atoms_around_the_adatom_A": "Hf 0.00 0.00 0.00; Ru 0.00 -1.13 -2.16; Ru -1.42 1.22 -1.65; Ru 1.42 1.22 -1.65; Ru -2.70 -1.03 -2.15; Ru 2.70 -1.03 -2.15; Ru 0.00 0.94 -3.79"}, "saddle of the descent by a hop": {"energy_over_the_terrace_site_eV": 1.244, "nearest_neighbours_A": "2 Ru at 2.36", "distance_beyond_the_edge's_row_A": 0.87, "height_over_the_edge's_row_A": 1.72, "most_displaced_atom_of_the_slab": "Ru, by 0.06 Å", "adatom's_Bader_charge_e": 0.91, "adatom's_Hirshfeld_moment_muB": 0.0, "change_in_the_work_function_eV": -0.6, "adatom's_rough_share_of_the_motion_along_the_path": 0.97, "atoms_around_the_adatom_A": "Hf 0.00 0.00 0.00; Ru 1.40 -0.47 -1.84; Ru -1.40 -0.47 -1.84; Ru 0.00 -2.62 -2.30; Ru 0.00 -0.66 -3.99; Ru 1.35 1.67 -3.45; Ru -1.35 1.67 -3.45"}, "saddle of the descent by exchange": {"energy_over_the_terrace_site_eV": 0.873, "nearest_neighbours_A": "1 Ru at 2.36, 1 Ru at 2.48, 1 Ru at 2.65", "distance_beyond_the_edge's_row_A": -0.67, "height_over_the_edge's_row_A": 1.42, "most_displaced_atom_of_the_slab": "Ru, by 1.24 Å, with its neighbours 1 Hf at 2.36, 1 Ru at 2.39, 1 Ru at 2.45 Å", "adatom's_Bader_charge_e": 1.08, "adatom's_Hirshfeld_moment_muB": 0.0, "change_in_the_work_function_eV": -0.45, "adatom's_rough_share_of_the_motion_along_the_path": 0.25, "atoms_around_the_adatom_A": "Hf 0.00 0.00 0.00; Ru -0.79 2.01 -0.94; Ru 1.20 -1.34 -1.71; Ru -1.58 -1.30 -1.69; Ru 2.46 0.98 -1.17; Ru -2.96 0.92 -1.17; Ru 1.10 0.78 -3.30; Ru -1.53 0.79 -3.27; Ru -0.21 -3.51 -2.20; Ru -0.20 -1.51 -3.87"}, "site at the step's foot": {"nearest_neighbours_A": "2 Ru at 2.56, 1 Ru at 2.66, 2 Ru at 2.75", "distance_beyond_the_edge's_row_A": 2.39, "height_over_the_edge's_row_A": 0.04, "most_displaced_atom_of_the_slab": "Ru, by 0.09 Å", "adatom's_Bader_charge_e": 1.21, "adatom's_Hirshfeld_moment_muB": 0.0, "change_in_the_work_function_eV": -0.31, "atoms_around_the_adatom_A": "Hf 0.00 0.00 0.00; Ru 1.39 -0.25 -2.14; Ru -1.39 -0.25 -2.14; Ru 0.00 2.08 -1.65; Ru 1.34 -2.34 -0.53; Ru -1.34 -2.34 -0.53; Ru 0.00 -2.53 -2.66; Ru 2.69 2.02 -1.69; Ru -2.69 2.02 -1.69; Ru 0.00 0.98 -4.05"}, "saddle along the step's foot": {"energy_over_the_terrace_site_eV": -0.616, "nearest_neighbours_A": "1 Ru at 2.39, 1 Ru at 2.71, 2 Ru at 2.73", "distance_beyond_the_edge's_row_A": 2.74, "height_over_the_edge's_row_A": -0.01, "most_displaced_atom_of_the_slab": "Ru, by 0.14 Å", "adatom's_Bader_charge_e": 1.2, "adatom's_Hirshfeld_moment_muB": 0.0, "change_in_the_work_function_eV": -0.32, "adatom's_rough_share_of_the_motion_along_the_path": 0.95, "atoms_around_the_adatom_A": "Hf 0.00 0.00 0.00; Ru 0.00 -0.62 -2.31; Ru 0.00 -2.64 -0.57; Ru 1.36 1.68 -1.67; Ru -1.36 1.68 -1.67; Ru 2.69 -0.56 -2.15; Ru -2.69 -0.56 -2.15; Ru 2.68 -2.65 -0.58; Ru -2.68 -2.65 -0.58; Ru 0.00 3.98 -1.23; Ru 1.34 -2.87 -2.71; Ru -1.34 -2.87 -2.71"}}, "clean_surface": {"work_function_eV": {"PBEsol": 4.84, "r²SCAN+rVV10": 4.81, "RPBE": 4.54}, "largest_Hirshfeld_moment_of_an_atom_muB": {"PBEsol": 0.0, "r²SCAN+rVV10": 1.0, "RPBE": 0.0}}, "free_atom": {"moment_muB": {"PBEsol": 2.0, "r²SCAN+rVV10": 2.0, "RPBE": 2.0}}, "notes_on_the_results": {"doubts": ["The clean slab is magnetic in r²SCAN+rVV10 (up to 1.00 μB on an atom), but not in PBEsol and RPBE. That magnetism may be an error of the functional, which its values then carry."]}, "run_times": ["r²SCAN+rVV10 relaxation of a bulk metal in the DFT code (2 atoms): 12 s on 8 vCPUs (AMD EPYC).", "r²SCAN+rVV10 relaxation of a clean slab (108 atoms): 6,406 s on 16 vCPUs (AMD EPYC).", "PBEsol relaxation of a bulk metal in the DFT code (2 atoms): 8 s on 8 vCPUs (AMD EPYC).", "PBEsol relaxation of a clean slab, 2 runs (108 atoms): 129 to 625 s each on 16 vCPUs (AMD EPYC).", "search for sites and paths on the learned potential PET-MAD-S v1.6.0 (109 atoms): 300 s on 8 vCPUs (Intel Xeon).", "PBEsol single points that steer the search in the DFT code, 8 runs (109 atoms): 113 to 1,062 s each on 16 vCPUs (AMD EPYC, AMD EPYC 9755, Intel Xeon).", "search for sites and paths on the learned potential PET-OMAD-S v1.0.0, corrected to the DFT points so far, 3 runs (109 atoms): 184 to 402 s each on 8 vCPUs (AMD EPYC, Intel Xeon).", "PBEsol points that settle a minimum, and its search for lower states, in the DFT code, 3 runs (109 atoms): 561 to 1,096 s each on 16 vCPUs (AMD EPYC, Intel Xeon).", "PBEsol points that settle a saddle, and its search for lower states, in the DFT code, 4 runs (109 atoms): 708 to 1,741 s each on 16 vCPUs (AMD EPYC, Intel Xeon).", "PBEsol single point of a clean slab, with the search for lower states, in the DFT code (108 atoms): 435 s on 16 vCPUs (AMD EPYC).", "PBEsol states of a free atom in the DFT code (1 atoms): 22 s on 8 vCPUs (AMD EPYC).", "PBEsol single points for the adatom's vibrations in the DFT code, 6 runs (109 atoms): 509 to 664 s each on 16 vCPUs (AMD EPYC 9755, Intel Xeon 6975P-C).", "r²SCAN+rVV10 single point of a clean slab, with the search for lower states, in the DFT code (108 atoms): 4,851 s on 16 vCPUs (AMD EPYC).", "r²SCAN+rVV10 states of a free atom in the DFT code (1 atoms): 61 s on 8 vCPUs (AMD EPYC).", "r²SCAN+rVV10 points that settle a minimum, and its search for lower states, in the DFT code, 3 runs (109 atoms): 4,592 to 12,605 s each on 32 vCPUs (AMD EPYC, Intel Xeon).", "r²SCAN+rVV10 points that settle a saddle, and its search for lower states, in the DFT code, 4 runs (109 atoms): 2,729 to 10,523 s each on 32 vCPUs (AMD EPYC, Intel Xeon).", "RPBE relaxation of a bulk metal in the DFT code (2 atoms): 8 s on 8 vCPUs (AMD EPYC).", "RPBE relaxation of a clean slab, 2 runs (108 atoms): 229 to 538 s each on 16 vCPUs (AMD EPYC).", "RPBE single point of a clean slab, with the search for lower states, in the DFT code (108 atoms): 675 s on 16 vCPUs (AMD EPYC).", "RPBE states of a free atom in the DFT code (1 atoms): 27 s on 8 vCPUs (AMD EPYC).", "RPBE points that settle a minimum, and its search for lower states, in the DFT code, 3 runs (109 atoms): 797 to 1,912 s each on 16 vCPUs (AMD EPYC, Intel Xeon).", "RPBE points that settle a saddle, and its search for lower states, in the DFT code, 4 runs (109 atoms): 754 to 1,077 s each on 16 vCPUs (AMD EPYC, Intel Xeon)."]}